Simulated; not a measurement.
{"formula": "CsTlAg2F6", "space_group": "R3", "property": "band gap", "method": {"name": "HSE06, without phonons or spin–orbit coupling, but for the values that name the coupling", "program": "dft", "known_error": "In our tests on 80 compounds of Cu or Ag, HSE06 missed the measured gap by 0.35 eV on average, and was usually too narrow."}, "notes": ["The change that spin–orbit coupling makes to the gap is from HSE06 made self-consistent with it.", "In our tests on five halides of Tl or Pb, HSE06's gap with the coupling was 0.4 to 1.0 eV narrower than the measured one.", "Coordinates of k are in the reciprocal axes of the conventional cell."], "structure": {"cell": {"a": 6.202, "c": 16.76}, "sites": [["Cs", "3a", 0, 0, 0], ["Tl", "3a", 0, 0, 0.4668], ["Ag", "3a", 0, 0, 0.2646], ["Ag", "3a", 0, 0, 0.7895], ["F", "9b", 0.0336, 0.3563, 0.1974], ["F", "9b", 0.0339, 0.5634, 0.0457]], "relaxed_in": "r²SCAN", "starting_structure": "a calculated one from the Alexandria database"}, "values": {"band_gap_eV": 2.5, "gap_type": "direct", "valence_top_at": "Γ", "conduction_bottom_at": "Γ", "least_direct_gap_eV": 2.5, "band_gap_with_spin_orbit_eV": 2.45, "gap_type_with_spin_orbit": "indirect, but nearly direct", "least_direct_gap_with_spin_orbit_eV": 2.46}, "ground_state": {"method": "r²SCAN", "program": "dft", "energy_above_hull_meV_per_atom": 60, "band_gap_eV": 1.1, "band_gap_with_spin_orbit_eV": 1.05, "magnetic_order": "none"}, "notes_on_the_results": {"notes": ["The valence bands are as high at the zone-boundary point k = (0, 0.5, 1), to within 0.01 eV."]}, "run_times": {"this_property": ["HSE06 single point with band energies, 2 runs (10 atoms, bands at 2 k-points): 26 s (25 k-points) and 53 s (98 k-points) on 16 vCPUs (Intel Xeon).", "HSE06+SOC single point with band energies (10 atoms, 25 k-points, bands at 2 k-points): 3.1 min on 16 vCPUs (Intel Xeon).", "Together these used 71 vCPU-minutes."]}}